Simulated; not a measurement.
{"formula": "SrPtIn5", "space_group": "P4/mmm", "property": "optical response and colour of a metal", "method": {"name": "r²SCAN", "program": "dft", "known_error": "In our tests on 21 metals, its reflectance near 633 nm missed the measured one by 4 percentage points in the median, but by 19 to 28 in copper, TiN and AuAl₂, and in an earlier test by 38 in VN."}, "notes": ["The spectrum is that of independent particles, without local fields or spin–orbit coupling. The free electrons' damping isn't calculated, but taken as 0.1 eV. The transitions between bands are smeared by 0.1 eV, and their lifetimes, which would smooth peaks and dips, are left out.", "A reflectance is a flat surface's at normal incidence, and the colour is that of its mirror reflection in daylight. They and ε are means over polarisations. The film is free-standing and has that mean ε, and the sunlight is AM1.5G. The sphere is far smaller than the wavelength, and a value for a range is a mean over photon energy.", "The lowest plasmon is taken as the first energy at which ε₁ rises through zero with an ε₂ under 2, or under 5 if that zero is sharp. The strongest peak of energy loss can lie far higher. Over 8 eV ε₁ often grazes zero, so the plasmon can be many eV wide, and another zero could have counted. Its energy hasn't been tested against measurement."], "values": {"unscreened_plasma_energy_of_free_electrons_eV": 5.4, "least_unscreened_plasma_energy_over_polarisations_eV": 4.98, "polarisation_of_plasmon_and_onset": "across c", "lowest_plasmon_eV": 11.59, "interband_onset_eV": null, "reflectance_percent": {"450 nm": 65, "550 nm": 68, "633 nm": 72, "650 nm": 72}, "permittivity_at_633_nm": {"ε1": -17, "ε2": 23}, "interband_ε2": {"0.5 eV": 45, "0.75 eV": 43, "1 eV": 47, "1.25 eV": 41, "1.5 eV": 35, "2 eV": 21, "3 eV": 9.8, "5 eV": 5.3}, "plasmonic_quality_−ε1/ε2_at_633_nm": 0.73, "colour_CIELAB": {"L*": 86, "a*": 2, "b*": 4, "C*": 4}, "sunlight_absorbed_by_an_opaque_piece_percent": 30, "daylight_through_a_10_nm_film_percent": 22, "width_of_hyperbolic_range_eV": 0.0, "absorption_of_a_small_sphere_in_water_um2_per_um3": {"400 to 700 nm": 15, "700 to 1350 nm": 3.5}, "mean_interband_ε2_from_800_to_2500_nm": 43}, "structure": {"cell": {"a": 4.772, "c": 7.642}, "sites": [["Sr", "1a", 0, 0, 0], ["Pt", "1b", 0, 0, 0.5], ["In", "1c", 0.5, 0.5, 0], ["In", "4i", 0, 0.5, 0.304]], "relaxed_in": "r²SCAN", "starting_structure": "a calculated one from the Alexandria database"}, "ground_state": {"method": "r²SCAN", "program": "dft", "energy_above_hull_meV_per_atom": 43, "magnetic_order": "none"}, "notes_on_the_results": {"notes": ["The free electrons' plasma energy is 5.40 eV (5.6 across c and 5.0 along c). The plasmon is given for light polarised across c, where the crystal conducts best. With the transitions between bands, the lowest plasmon lies at 11.59 eV, where that polarisation's ε₁ rises through zero and ε₂, with the free electrons' part, is 0.46.", "For light polarised across c, the ε₂ of the transitions between bands is already over 1 at 0.3 eV, the lowest energy that is looked at, so no onset is given. A clear window, in which it stays under 1 just above the plasmon, is looked for only where the plasmon lies under 5 eV.", "At 633 nm, depending on the polarisation, it reflects 74% across c and 69% along c, a contrast of 5 points.", "The absorption of a small sphere of it in water has no strong, clear peak between 0.5 and 5 eV, but rises to 106 μm² per μm³ by 5 eV. The sphere's plasmon needs ε₁ near −3.5 and a small ε₂.", "From 0.85 eV to 1.04 eV, ε₁ is negative for one polarisation and positive for another. But to count as hyperbolic it has to be larger in size than ε₂ in both, and no such range is 0.05 eV wide. Within that stretch it comes nearest at 0.94 eV, where ε is −16 + 48i across c and 2.4 + 54i along c."]}, "run_times": {"this_property": ["r²SCAN single point with independent-particle optics (7 atoms, 384 k-points, 192-point k-mesh for the optics, 107 bands, k·p interpolation between the k-points): 63 s on 4 vCPUs (AMD EPYC)."]}}